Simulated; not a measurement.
{"film": "amorphous In–Ga oxide (In:Ga = 1:2)", "defect": "one H in an oxygen vacancy", "method": "Plane-wave PAW DFT in our DFT code, at the one k-point (¼, ¼, ¼) and at the film's own fixed lattice. r²SCAN found the structures, with the middle of a smooth cutoff at 330 eV in the searches and then at 540 eV. HSE06, DD-PBE0 and HISS are single points at those structures, at 510 eV. DD-PBE0 has 1/ε∞ = 0.284 of exact exchange, by the film's calculated ε∞, and HISS is a double range-separated hybrid. An even number of electrons was relaxed without spin, and then tested for a lower magnetic state in r²SCAN, but in the hybrids only at saddles with a narrow gap. \"HSE06, relaxed\" is no single point, but has each structure converged again in HSE06. At each charge DFT relaxed starting structures about the site, and for a full shell that stayed there a learned potential proposed more. The lowest form at the site was taken, which needn't be the lowest in the cell. Where hops were searched, it then settled, step by step, into any lower minimum that it reaches with its electrons kept, either over less than 0.2 eV or, if that minimum is no hop away, by a way no higher than its lowest hop. Values are for the settled form unless they say otherwise. Only forms with the H on metal were searched, and a hydroxyl beside trapped electrons may lie lower. Further electrons count as the defect's if a metal within 4.2 Å of the H has a good share of them, so their trap may be a new bond beside it. Some starts at −1 moved metals or an O by 1 to 3 Å to make room for one, and how fast such a form arises is unknown. The learned potential followed up only the first round of those starts, and only where that gave a new or lower form. A formation energy has the Fermi level at the conduction edge, counts O from ½O₂ and H from ½H₂ at rest, and has Kumagai and Oba's correction for a charge's images. A level (q/q′) is the Fermi level at which those charges tie. Levels are counted from the same method's conduction edge in the perfect cell, with its atoms at rest, so a negative one is in the gap and a positive one in the band. A hop moves an O or H by over 1.5 Å to another site, or changes what an H is bonded to. It keeps any trapped electrons at every minimum and saddle on its way, and in r²SCAN has a barrier back of at least 0.15 eV. Its barrier is r²SCAN's highest saddle over the start, with no zero-point energy or correction for images. Where it has several, those within 0.1 eV of that one were tested too, and some lower ones, as where its prefactor is large. Its rate adds the waiting time over any of them that lengthens the wait by a quarter or more in some method. An untested one may still be the slowest. A rate is along that one way, and counts no time in any minimum but the start. A hop's end may fall further. A single hop may be undone, so these aren't the activation energies of diffusion. Rates are from harmonic transition-state theory with quantum modes and no thermal expansion, times Skodje and Truhlar's tunnelling factor for a parabolic barrier. A prefactor is one saddle's rate divided by exp(−barrier/kT), so it includes the zero-point energy, which the barrier leaves out. Every method's rate has r²SCAN's prefactor, in which any other mode within 15 cm⁻¹ of zero counts as 15. A site that has no such form, as one that traps nothing, has no value. A hop is a site's lowest of its sort in r²SCAN, even where the defect would sooner ionise. A site has no value where none of that sort was converged, and may have none where its search suggests a lower one, so those that have one needn't be typical. Nor has it one in a method in which the hop is shallow, with a filled level at its start or a counted saddle over the conduction edge or within 0.3 eV of it. Two sites of a cell that give the same values, as where they lead to one form, count once. Each quantity is over the sites that have it in all the methods shown, and a method that lacks over a fifth of its sites isn't shown. Sites are grouped by the metals about the vacant site, the hydroxyl's O or the hydride, and for a level about the O that was taken out.", "film's_making": "The film is modelled by 8 cubic, periodic and stoichiometric cells of 180 atoms, with no surface and no hydrogen of their own. A learned potential cooled each from a melt, at 10 K/ps from 1,900 to 700 K, at no pressure. r²SCAN relaxed the cells to zero pressure, though a cube keeps a shear stress of about 1 GPa, and aged them: it put a vacancy (neutral, and +2) or a proton at each O, or a hydride beside each metal atom, relaxed, undid that and relaxed again, and kept any form that was over 0.04 eV lower with no O–O or metal–metal bond. A wider search can still find lower ones. A sputtered or ALD film isn't made so, and its structure may differ.", "known_errors": {"levels": "At 34 sites r²SCAN's search was repeated with twice the effort and another seed. Of their 60 forms, 49 kept their energy within 0.05 eV. Seven came out lower, by up to 0.4 eV (about 30% of r²SCAN's gap), and four higher, by up to 0.75. Forms in five compositions were relaxed again in cells eight times as large, in r²SCAN at the lower cutoff and with no new search. Some bare vacancies then gave their electrons to the band, and fell by 0.4 to 1.5 eV (30% of r²SCAN's gap or more), so the small cell can hold forms that a film wouldn't. They were all three neutral ones whose filled level lay within 0.3 eV of the conduction edge, three of 13 from there to 0.7, and seven of nine at +1 within 0.6, but none of 13 deeper forms. With electrons kept at the defect, 39 levels moved by 0.05 eV (root mean square; 4% of that gap), and 81 formation energies by 0.06, but 20 others, in which more than five atoms move over 0.5 Å, by 0.18 (15%). At the same structures, 16 r²SCAN levels differed in VASP by 0.04 eV, and 40 formation energies by 0.07 (root mean squares; 3 and 5% of the gap). From each method's conduction edge, 29 levels lay on average 0.57 eV higher in r²SCAN than in the RPA with G₀W₀'s edge, and 0.40 higher in HSE06 (19 and 14% of G₀W₀'s gap). DD-PBE0's and HISS's differed from the RPA's by 2 and 5% of it (root mean squares), though their gaps are 17% wider. Those tests were made before starts that rearrange the film were added at −1. With about twice the starts, that form's energy then stayed within 0.05 eV at 11 of 16 sites, fell at two, by up to 0.7 eV (about half of r²SCAN's gap), and rose at three, by up to 0.5. In cells eight times as large, 20 forms with two electrons trapped beside one H were relaxed again too. Five of the nine whose filled level lay over r²SCAN's conduction edge or within 0.3 eV of it gave them to the band, but none of 11 deeper ones. With their electrons kept, their levels moved by 0.05 eV (root mean square; 3% of r²SCAN's gap). ", "hops": "At 34 sites r²SCAN's search was repeated with twice the effort and another seed. Of their 50 lowest barriers, 37 stayed within 0.05 eV. The rest moved by a median of 24%, and three several-fold, mostly as the defect began in another form. At the full cutoff and with opposite finite differences, 12 hops' r²SCAN prefactors moved by 0.08 of a decade (root mean square; 20%), but the harmonic approximation itself wasn't tested. Converged again in cells eight times as large, in r²SCAN at the lower cutoff, 61 barriers moved by 0.10 eV (root mean square; 12% of their mean), and most where the defect rearranges the film widely. Nine more had saddles whose filled level lay over r²SCAN's conduction edge or within 0.3 eV of it, and at least four of those ionised. Even with their electrons kept at the defect, the nine fell by 25% on average (17% in HSE06 at those structures), and two by over 75%. At the same structures, 31 r²SCAN barriers differed in VASP by 0.05 eV (root mean square; 6%). Against the RPA at the same structures, 36 barriers of defects with H were on average 12% lower in r²SCAN, and 7 to 8% in HSE06 and DD-PBE0, while HISS's scattered by 12%. For 24 of bare vacancies, the root mean square difference was 5% in HSE06 and DD-PBE0, 10% in r²SCAN and 14% in HISS."}, "lab_check": {"levels": "We found no measured thermodynamic level or formation energy of this defect in an amorphous film, so those and their trends with composition are unchecked. In crystalline ZnO, r²SCAN makes H on an O site a shallow donor, as is observed. Five of hydrogen's harmonic wavenumbers in crystalline ZnO and In₂O₃ were 5.3% from measured ones in r²SCAN (root mean square, with the stretches' anharmonicity taken out), which just misses our bar of 5%. This defect's two were 8% low and 5% high. HSE06's gap of amorphous InGaZnO₄ is 21% under measured ones, and DD-PBE0's and HISS's are 8 to 9% over.", "hops": "We found no measured barrier or rate that is known to be this defect's, so these values are unchecked. Models of films' anneals and transistors' drift that were built on like calculations have missed their tests against measurements."}, "density_g/cm³": 5.82, "sites": "24 in 8 cells, each chosen at random, apart from its cell's others", "of_which_are_in_a_lower_form_of_their_cell,_to_which_the_defect_led,_and_needn't_be_typical": 1, "mean_gap_eV": {"r²SCAN": 1.85, "HSE06": 2.91, "DD-PBE0": 3.95, "HISS": 3.89, "HSE06, relaxed": 2.97}, "sites_that_trap_no_further_electrons_in_r²SCAN,_which_alone_searched_them": 0, "other_sites_by_their_stable_charge_at_the_conduction_edge,_before_any_hop": {"r²SCAN": {"+1": 24}, "HSE06": {"+1": 23, "−1": 1}, "DD-PBE0": {"+1": 15, "−1": 9}, "HISS": {"+1": 17, "−1": 7}, "HSE06, relaxed": {"+1": 20, "−1": 1}}, "the level (+1/−1) from the conduction edge, in eV": {"sites": 21, "mean": {"r²SCAN": 0.66, "HSE06": 0.45, "DD-PBE0": 0.03, "HISS": 0.14, "HSE06, relaxed": 0.41}, "standard_deviation": {"r²SCAN": 0.21, "HSE06": 0.23, "DD-PBE0": 0.24, "HISS": 0.27, "HSE06, relaxed": 0.22}, "least": {"r²SCAN": 0.21, "HSE06": -0.06, "DD-PBE0": -0.51, "HISS": -0.48, "HSE06, relaxed": -0.1}, "most": {"r²SCAN": 1.14, "HSE06": 0.87, "DD-PBE0": 0.44, "HISS": 0.62, "HSE06, relaxed": 0.84}, "HSE06's_mean_by_the_metals": {"Ga3": "0.61 at 5 sites", "In2Ga": "0.25 at 4 sites", "InGa2": "0.42 at 5 sites"}, "note": "At 1 of the film's sites the form at charge −1 lies over 1 eV above another trap that its search found, and such sites raise the mean. At 3 of those 21 sites it rests on a form that is shallow in r²SCAN, with a filled level over the conduction edge or within 0.3 eV of it, and half or more of such forms ionised in a larger cell."}, "the level (+1/−1) from the conduction edge once each charge has made the most downhill of its lowest few hops, if any, in eV": {"sites": 22, "mean": {"r²SCAN": 0.75, "HSE06": 0.56, "DD-PBE0": 0.13, "HISS": 0.23, "HSE06, relaxed": 0.52}, "standard_deviation": {"r²SCAN": 0.22, "HSE06": 0.22, "DD-PBE0": 0.23, "HISS": 0.26, "HSE06, relaxed": 0.22}, "least": {"r²SCAN": 0.21, "HSE06": -0.06, "DD-PBE0": -0.51, "HISS": -0.48, "HSE06, relaxed": -0.1}, "most": {"r²SCAN": 1.17, "HSE06": 0.93, "DD-PBE0": 0.5, "HISS": 0.62, "HSE06, relaxed": 0.9}, "HSE06's_mean_by_the_metals": {"Ga3": "0.71 at 5 sites", "In2Ga": "0.37 at 4 sites", "InGa2": "0.58 at 5 sites"}, "note": "At 1 of the film's sites the form at charge −1 lies over 1 eV above another trap that its search found, and such sites raise the mean. At 3 of those 22 sites it rests on a form that is shallow in r²SCAN, with a filled level over the conduction edge or within 0.3 eV of it, and half or more of such forms ionised in a larger cell."}, "the formation energy at charge +1, in eV": {"sites": 23, "mean": {"r²SCAN": 3.35, "HSE06": 3.39, "DD-PBE0": 3.85, "HISS": 3.99, "HSE06, relaxed": 3.41}, "standard_deviation": {"r²SCAN": 0.36, "HSE06": 0.37, "DD-PBE0": 0.38, "HISS": 0.42, "HSE06, relaxed": 0.37}, "least": {"r²SCAN": 2.65, "HSE06": 2.7, "DD-PBE0": 3.16, "HISS": 3.31, "HSE06, relaxed": 2.73}, "most": {"r²SCAN": 4.14, "HSE06": 4.21, "DD-PBE0": 4.69, "HISS": 4.9, "HSE06, relaxed": 4.24}, "HSE06's_mean_by_the_metals": {"Ga3": "3.15 at 4 sites", "In2Ga": "3.39 at 3 sites", "InGa2": "3.36 at 7 sites", "InGa3": "3.76 at 4 sites"}}, "the formation energy at charge −1, in eV": {"sites": 22, "mean": {"r²SCAN": 4.65, "HSE06": 4.27, "DD-PBE0": 3.89, "HISS": 4.27, "HSE06, relaxed": 4.23}, "standard_deviation": {"r²SCAN": 0.4, "HSE06": 0.42, "DD-PBE0": 0.43, "HISS": 0.47, "HSE06, relaxed": 0.42}, "least": {"r²SCAN": 4.07, "HSE06": 3.62, "DD-PBE0": 3.24, "HISS": 3.58, "HSE06, relaxed": 3.58}, "most": {"r²SCAN": 5.47, "HSE06": 5.1, "DD-PBE0": 4.72, "HISS": 5.1, "HSE06, relaxed": 5.07}, "HSE06's_mean_by_the_metals": {"Ga3": "4.52 at 5 sites", "In2Ga": "3.82 at 4 sites", "InGa2": "4.30 at 5 sites"}, "note": "At 1 of the film's sites the form at charge −1 lies over 1 eV above another trap that its search found, and such sites raise the mean. At 3 of those 22 sites it rests on a form that is shallow in r²SCAN, with a filled level over the conduction edge or within 0.3 eV of it, and half or more of such forms ionised in a larger cell."}, "the trapped electrons' Kohn–Sham level, where it's the highest filled one, at charge −1, from the conduction edge, in eV": {"sites": 22, "mean": {"r²SCAN": -0.69, "HSE06": -1.33, "DD-PBE0": -2.25, "HISS": -1.91, "HSE06, relaxed": -1.37}, "standard_deviation": {"r²SCAN": 0.39, "HSE06": 0.47, "DD-PBE0": 0.49, "HISS": 0.55, "HSE06, relaxed": 0.42}, "least": {"r²SCAN": -1.36, "HSE06": -2.06, "DD-PBE0": -3.0, "HISS": -2.7, "HSE06, relaxed": -1.99}, "most": {"r²SCAN": 0.18, "HSE06": -0.22, "DD-PBE0": -1.06, "HISS": -0.58, "HSE06, relaxed": -0.49}, "HSE06's_mean_by_the_metals": {"Ga3": "-1.58 at 5 sites", "In2Ga": "-1.56 at 4 sites", "InGa2": "-1.31 at 5 sites"}, "note": "It leaves out any site whose level is buried in the valence band in one of these methods, and so may be too shallow. At 3 of those 22 sites it rests on a form that is shallow in r²SCAN, with a filled level over the conduction edge or within 0.3 eV of it, and half or more of such forms ionised in a larger cell."}, "the energy of filling the same site's vacancy from H₂, from charge 0 to +1, for each H and with electrons at the conduction edge, in eV": {"sites": 22, "mean": {"r²SCAN": -0.47, "HSE06": -0.22, "DD-PBE0": 0.16, "HISS": -0.05, "HSE06, relaxed": -0.19}, "standard_deviation": {"r²SCAN": 0.4, "HSE06": 0.43, "DD-PBE0": 0.44, "HISS": 0.49, "HSE06, relaxed": 0.43}, "least": {"r²SCAN": -1.14, "HSE06": -1.11, "DD-PBE0": -0.8, "HISS": -1.28, "HSE06, relaxed": -1.08}, "most": {"r²SCAN": 0.3, "HSE06": 0.53, "DD-PBE0": 0.93, "HISS": 0.75, "HSE06, relaxed": 0.57}, "HSE06's_mean_by_the_metals": {"Ga3": "-0.57 at 5 sites", "In2Ga": "0.03 at 4 sites", "InGa2": "-0.26 at 6 sites"}}, "the energy of filling the same site's vacancy from H₂, from charge +2 to +1, for each H and with electrons at the conduction edge, in eV": {"sites": 22, "mean": {"r²SCAN": -0.48, "HSE06": -0.66, "DD-PBE0": -1.13, "HISS": -1.17, "HSE06, relaxed": -0.69}, "standard_deviation": {"r²SCAN": 0.6, "HSE06": 0.59, "DD-PBE0": 0.58, "HISS": 0.59, "HSE06, relaxed": 0.58}, "least": {"r²SCAN": -1.69, "HSE06": -1.91, "DD-PBE0": -2.39, "HISS": -2.53, "HSE06, relaxed": -1.93}, "most": {"r²SCAN": 0.57, "HSE06": 0.44, "DD-PBE0": 0.0, "HISS": 0.06, "HSE06, relaxed": 0.42}, "HSE06's_mean_by_the_metals": {"Ga3": "-0.59 at 5 sites", "In2Ga": "-0.98 at 4 sites", "InGa2": "-0.35 at 6 sites"}}, "the barrier of the lowest hop found at charge +1 (from H on metal to a hydroxyl), in eV": {"sites": 19, "mean": {"r²SCAN": 1.21, "HSE06": 1.28, "DD-PBE0": 1.33, "HISS": 1.52, "HSE06, relaxed": 1.27}, "standard_deviation": {"r²SCAN": 0.23, "HSE06": 0.24, "DD-PBE0": 0.24, "HISS": 0.26, "HSE06, relaxed": 0.24}, "least": {"r²SCAN": 0.76, "HSE06": 0.88, "DD-PBE0": 0.95, "HISS": 1.06, "HSE06, relaxed": 0.88}, "most": {"r²SCAN": 1.66, "HSE06": 1.8, "DD-PBE0": 1.87, "HISS": 2.09, "HSE06, relaxed": 1.8}, "HSE06's_mean_by_the_metals": {"In2Ga": "1.42 at 3 sites", "InGa2": "1.18 at 6 sites", "InGa3": "1.41 at 3 sites"}}, "log10 of the rate per second of the lowest hop found at charge +1 (from H on metal to a hydroxyl), at 100 °C": {"sites": 19, "mean": {"r²SCAN": -1.5, "HSE06": -2.4, "DD-PBE0": -3.1, "HISS": -5.7, "HSE06, relaxed": -2.3}, "standard_deviation": {"r²SCAN": 3.1, "HSE06": 3.1, "DD-PBE0": 3.2, "HISS": 3.3, "HSE06, relaxed": 3.2}}, "log10 of the rate per second of the lowest hop found at charge +1 (from H on metal to a hydroxyl), at 250 °C": {"sites": 19, "mean": {"r²SCAN": 2.7, "HSE06": 2.1, "DD-PBE0": 1.6, "HISS": -0.2, "HSE06, relaxed": 2.1}, "standard_deviation": {"r²SCAN": 2.2, "HSE06": 2.2, "DD-PBE0": 2.3, "HISS": 2.4, "HSE06, relaxed": 2.3}}, "log10 of the rate per second of the lowest hop found at charge +1 (from H on metal to a hydroxyl), at 400 °C": {"sites": 19, "mean": {"r²SCAN": 5.1, "HSE06": 4.7, "DD-PBE0": 4.3, "HISS": 2.8, "HSE06, relaxed": 4.7}, "standard_deviation": {"r²SCAN": 1.7, "HSE06": 1.7, "DD-PBE0": 1.8, "HISS": 1.9, "HSE06, relaxed": 1.8}}, "the barrier of the lowest hop found at charge +1 (H moves among the metals), in eV": {"sites": 13, "mean": {"r²SCAN": 1.38, "HSE06": 1.42, "DD-PBE0": 1.44, "HISS": 1.54, "HSE06, relaxed": 1.42}, "standard_deviation": {"r²SCAN": 0.74, "HSE06": 0.76, "DD-PBE0": 0.77, "HISS": 0.85, "HSE06, relaxed": 0.75}, "least": {"r²SCAN": 0.59, "HSE06": 0.52, "DD-PBE0": 0.49, "HISS": 0.32, "HSE06, relaxed": 0.52}, "most": {"r²SCAN": 2.84, "HSE06": 2.89, "DD-PBE0": 2.92, "HISS": 3.09, "HSE06, relaxed": 2.9}, "HSE06's_mean_by_the_metals": {"Ga3": "1.95 at 3 sites", "InGa2": "1.11 at 3 sites"}}, "log10 of the rate per second of the lowest hop found at charge +1 (H moves among the metals), at 100 °C": {"sites": 13, "mean": {"r²SCAN": -5.2, "HSE06": -5.7, "DD-PBE0": -6.0, "HISS": -7.4, "HSE06, relaxed": -5.7}, "standard_deviation": {"r²SCAN": 9.6, "HSE06": 9.9, "DD-PBE0": 10.1, "HISS": 11.1, "HSE06, relaxed": 9.8}}, "log10 of the rate per second of the lowest hop found at charge +1 (H moves among the metals), at 250 °C": {"sites": 13, "mean": {"r²SCAN": 0.1, "HSE06": -0.2, "DD-PBE0": -0.4, "HISS": -1.4, "HSE06, relaxed": -0.2}, "standard_deviation": {"r²SCAN": 6.8, "HSE06": 7.0, "DD-PBE0": 7.1, "HISS": 7.8, "HSE06, relaxed": 7.0}}, "log10 of the rate per second of the lowest hop found at charge +1 (H moves among the metals), at 400 °C": {"sites": 13, "mean": {"r²SCAN": 3.1, "HSE06": 2.8, "DD-PBE0": 2.6, "HISS": 1.9, "HSE06, relaxed": 2.8}, "standard_deviation": {"r²SCAN": 5.2, "HSE06": 5.4, "DD-PBE0": 5.5, "HISS": 6.0, "HSE06, relaxed": 5.4}}}